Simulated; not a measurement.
{"formula": "CeNCl", "space_group": "R-3m", "property": "band gap", "method": {"name": "HSE06, without phonons or spin–orbit coupling, but for the values that name the coupling", "program": "dft", "known_error": "In our three tests on gaps that end in an empty f level, HSE06 without spin–orbit coupling lay 0 to 1.1 eV above the measured optical gap."}, "notes": ["HSE06's band edges were sought on its k-mesh, at points where the ground state's bands lie at or near their edges, and where its own levels pointed to a narrower gap. So a place that symmetry doesn't fix is usually taken from those bands, and is only rough.", "Coordinates of k are in the reciprocal axes of the conventional cell."], "caution": "The crystal's structure or ground state is in some doubt; see the notes after the results.", "values": {"band_gap_eV": 2.19, "gap_type": "indirect", "valence_top_at": "near k = (0.33, 0.33, 0)", "conduction_bottom_at": "Γ", "least_direct_gap_eV": 2.24, "least_direct_gap_at": "near k = (0.33, 0.33, 0)", "band_gap_with_spin_orbit_eV": 2.13}, "structure": {"cell": {"a": 3.891, "c": 28.073}, "sites": [["Ce", "6c", 0, 0, 0.2175], ["N", "6c", 0, 0, 0.1363], ["Cl", "6c", 0, 0, 0.385]], "relaxed_in": "r²SCAN+rVV10", "starting_structure": "a calculated one from the Alexandria database"}, "ground_state": {"method": "r²SCAN+rVV10", "program": "dft", "energy_above_hull_meV_per_atom": 61, "band_gap_eV": 1.21, "magnetic_order": "none"}, "notes_on_the_results": {"notes": ["The gap with spin–orbit coupling is HSE06's, less the 0.06 eV that the coupling takes from the gap in r²SCAN on this structure.", "The remaining notes are on the crystal's structure and ground state.", "The crystal lies 61 meV per atom above another structure of this formula, one built by analogy with a form of UNCl, in space group P4/nmm."]}, "run_times": {"this_property": ["HSE06 single point with band energies (6 atoms, 121 k-points, bands at 4 k-points): 49 s on 16 vCPUs (Intel Xeon).", "r²SCAN single point, 2 runs (6 atoms): 13 s (100 k-points) and 20 s (432 k-points) on 4 vCPUs (Intel Xeon).", "r²SCAN single point with band energies, 2 runs (6 atoms, 100 k-points): 20 s (bands at 61 k-points) and 20 s (bands at 43 k-points) on 4 vCPUs (Intel Xeon).", "r²SCAN+SOC single point with band energies (6 atoms, 100 k-points, with a search for the band edges over many further k-points): 6 s on 16 vCPUs (Intel Xeon).", "Together these used 20 vCPU-minutes.", "Of these, the runs added for a study of the band edges with spin–orbit coupling (methods run: r²SCAN, r²SCAN+SOC) used 6.5 vCPU-minutes.", "A calculation may also rest on runs that weren't added for it."]}}